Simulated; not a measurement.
{"molecule": "WBr", "what": "How tungsten monobromide ionises, takes up an electron and breaks into ions, in the gas", "formula": "BrW", "about": "Each species is calculated as one molecule in vacuum, in its lowest form found. Molecules are chosen to fill series, and some have never been made.", "series": ["The ions of MBr, in the gas", "The ions of WX, in the gas", "The ions of WOₙBr, in the gas", "The ions of WClₙBr, in the gas", "The ions of WBrₙ, in the gas", "Ions by the loss of Br from MBr, in the gas", "Ions by the loss of X from WX, in the gas", "Ions by the loss of Br from WOₙBr, in the gas", "Ions by the loss of Br from WClₙBr, in the gas", "Ions by the loss of Br from WBrₙ, in the gas"], "method": {"program": "PySCF 2.15.1, with density fitting. Our own code converges most of its orbitals, by direct minimisation, moves the atoms, and does some of its sums in a faster order.", "structures": "Relaxed in ωB97X-D3(BJ) and def2-TZVP (def2-SVP on C and H past 12 atoms), with core potentials beyond Kr, and with diffuse s and p functions for an anion. Differences of its forces gave the harmonic vibrations. Hirshfeld's charges and spins rest on spherical, spin-restricted Hartree–Fock atoms in their ground configurations, with fractional fillings.", "search": "A neutral's shapes, conformers and spins were searched with the learned potential OrbMol-v2, and then with DFT. Each ion was relaxed in its likely spins, first in def2-SVP, from the neutral's structure, from forms that the potential proposed and, with up to 8 atoms, from stretched and bent ones. It's the lowest form that any start reached, even if its bonds changed. Other isomers weren't searched for, and may lie lower.", "energies": "Differences of single points on those structures, with all electrons and scalar relativity (X2C), in x2c-TZVPPall with diffuse s, p and d functions (on H, x2c-TZVPall with a diffuse s). Each electronic state is the lowest found in ωB97X-D3(BJ), and the other methods start from it. Open shells are unrestricted, and so is a singlet where that was found to lower it. The main method is ωB97M-V, whose VV10 term is added after convergence, and B2GP-PLYP is a double hybrid. Each species has the spin that is lowest in ωB97M-V, unless all three other functionals put another lower. PBE0, and r²SCAN more so, tend to spread a hole or an extra electron too widely, which makes such ions too stable. An anion counts only if it holds its electron, in ωB97M-V and at its own structure, since the energy of one that doesn't depends on the basis.", "CCSD(T)": "On BHandHLYP's determinant of the same state, in x2c-QZVPPall with diffuse s to f functions (on H, x2c-TZVPPall with diffuse s and p). The empty orbitals are cut to the natural ones with fillings over about 10⁻⁴, and MP2 adds the rest. The valence is correlated, with the outer core of groups 1 to 12 and the filled d shell of groups 13 and 14. It isn't extrapolated to a complete basis.", "shared_terms": "Every method's value includes the same spin–orbit shift, from two-component X2C with Boettger's screening, in a split-valence basis, with 30% exact and 70% non-collinear Slater exchange, whose spin part is scaled where a transition metal's spin would otherwise change. In tests that scaling itself lowered a state by up to 0.14 eV (2% of an ionisation energy), and which states had it isn't recorded. The shift can also miss much of a degenerate level's lowering, which matters most in small radicals of heavy metals. Adiabatic values and thresholds are for 0 K, with the same unscaled zero-point energies. Vertical ones have none. An affinity is positive where the anion lies below the neutral.", "neutrals_whose_search_was_refined_in_PBE0-D3(BJ)_in_dft": ["WBr"]}, "checks_against_measurements": ["On 24 measured vertical ionisation energies of transition metals' compounds (d⁰ and d¹⁰ halides and oxides, metallocenes and two carbonyls), ωB97M-V is off by a mean of 0.22 eV (2.3%), which passes the limit of 5% that was set beforehand, as do its trends. It had no case like this one, so this counts as unchecked.", "On 23 measured adiabatic ionisation energies of transition metals' compounds (small oxides, carbonyls, Cp compounds and three monofluorides), ωB97M-V is off by a mean of 0.22 eV (2.9%), which passes the limit of 5% that was set beforehand, as do its trends. It had no case like this one, so this counts as unchecked.", "On 36 measured adiabatic electron affinities of transition metals' compounds (mostly oxides and carbonyls, with only two halides), ωB97M-V is off by a mean of 0.20 eV (9.8%), which passes the limit of 12% that was set beforehand, as do its trends. It had no case like this one, so this counts as unchecked.", "On 14 measured vertical detachment energies (two thirds of them of metal halides' closed-shell anions), ωB97M-V is off by a mean of 0.13 eV (2.7%), but that is too few to judge. It gave no value for 1 more. Its mean signed error is -2.0%, and its largest is 0.22 eV. Its differences between related molecules are 17% off, and 5 of the 5 that are clearly not zero have the right sign. The other methods' mean errors are PBE0-D3(BJ) 11.1% on 14, r²SCAN-D4 15.0% on 14, B2GP-PLYP-D3(BJ) 5.4% on 14, CCSD(T) 1.2% on 14.", "On 16 measured thresholds of dissociative ionisation (of halomethanes, three hydrides and three carbonyls), ωB97M-V is off by a mean of 0.25 eV (2.1%), which passes the limit of 3% that was set beforehand, as do its trends. It had no case like this one, so this counts as unchecked.", "Vertical affinities and the other thresholds have no check of their own."], "check_of_the_search": "120 of these molecules, of up to 25 atoms, were drawn at random and calculated again from other starts, with twice the search. Of 63 main-group ones, 59 kept their ionisation energies and adiabatic affinity within 0.05 eV (about 0.5% of an ionisation energy), and in 1 a value changed by over 0.2 eV or only one search found the ion. Of 57 with a transition metal, 54 kept their ionisation energies and adiabatic affinity within 0.05 eV (about 0.5% of an ionisation energy), and in none a value changed by over 0.2 eV or only one search found the ion.", "check_in_a_second_code": "Psi4 1.11 repeated ωB97M-V's single points for 56 small molecules drawn at random, from its own first guess and with no search for the electronic state. Of 99 adiabatic ionisation energies and affinities, 88 agree within 0.02 eV (about 0.2% of an ionisation energy, or 1% of an affinity), and 9 differ by over 0.1 eV. In 8 of those Psi4's total energies are the higher, as they would be if it stopped in a higher state. The median difference is 0.3 meV. ", "doubts": ["Some of these results are doubtful; see the notes after them."], "ionisation": {"vertical_ionisation_energy": {"eV": {"ωB97M-V": 7.96, "PBE0-D3(BJ)": 8.0, "r²SCAN-D4": 7.99, "B2GP-PLYP-D3(BJ)": 7.87, "CCSD(T)": 7.92}, "agreement": "They agree on its sign, and span 0.13 eV (2% of ωB97M-V's).", "of_which_eV": {"spin–orbit": -0.14}}, "adiabatic_ionisation_energy": {"eV": {"ωB97M-V": 7.81, "PBE0-D3(BJ)": 7.84, "r²SCAN-D4": 7.84, "B2GP-PLYP-D3(BJ)": 7.72, "CCSD(T)": 7.79}, "agreement": "They agree on its sign, and span 0.12 eV (2% of ωB97M-V's).", "of_which_eV": {"zero-point": 0.0, "spin–orbit": -0.15}}, "the_ion's_relaxation_from_the_neutral's_structure_in_ωB97M-V_eV": -0.15, "the_orbital_that_is_emptied_in_ωB97M-V": {"percent_on": {"W 5d": 76, "Br 4p": 20}, "rms_radius_Å": 1.6, "without_that_electron_it_is_a": "quintet"}}, "attachment": {"vertical_electron_affinity": {"eV": {"ωB97M-V": 1.68, "PBE0-D3(BJ)": 1.36, "r²SCAN-D4": 1.3, "B2GP-PLYP-D3(BJ)": 1.54, "CCSD(T)": 1.67}, "agreement": "They agree on its sign, and span 0.38 eV (23% of ωB97M-V's).", "of_which_eV": {"spin–orbit": 0.25}}, "adiabatic_electron_affinity": {"eV": {"ωB97M-V": 1.74, "PBE0-D3(BJ)": 1.4, "r²SCAN-D4": 1.34, "B2GP-PLYP-D3(BJ)": 1.59, "CCSD(T)": 1.73}, "agreement": "They agree on its sign, and span 0.40 eV (23% of ωB97M-V's).", "of_which_eV": {"zero-point": 0.0, "spin–orbit": 0.26}}, "anion's_vertical_detachment_energy": {"eV": {"ωB97M-V": 1.8, "PBE0-D3(BJ)": 1.47, "r²SCAN-D4": 1.41, "B2GP-PLYP-D3(BJ)": 1.66, "CCSD(T)": 1.78}, "agreement": "They agree on its sign, and span 0.39 eV (22% of ωB97M-V's).", "of_which_eV": {"spin–orbit": 0.26}}, "the_ion's_relaxation_from_the_neutral's_structure_in_ωB97M-V_eV": -0.05, "the_extra_electron's_orbital_in_the_relaxed_anion_in_ωB97M-V": {"percent_on": {"W 6s": 80, "beyond the free atoms' filled and partly filled shells": 12}, "rms_radius_Å": 2.4, "without_that_electron_it_is_a": "sextet"}}, "breaking": {"a_threshold_is": "The least energy that an electron has to bring, for two parts at rest in their lowest forms. An ion can appear later than that, since no barrier or rate of breaking is calculated, and attachment happens only at the molecule's resonances, which aren't calculated either. A negative threshold means that the step gives out energy. To break a bond into neutrals or an ion pair, an electron usually has to excite the molecule first, which can take several eV more than the energy given. Only the breaks that are listed were calculated, and another, such as one within a ligand or the loss of H2 or HX, may need less.", "breaks": [{"parts": [{"species": "W", "name": "tungsten atom", "spins": {"W": "septet", "W⁺": "sextet", "W⁻": "sextet"}, "in_ωB97M-V_eV": {"adiabatic ionisation energy": 7.57, "adiabatic electron affinity": 1.06}}, {"species": "Br", "name": "bromine atom", "spins": {"Br": "doublet", "Br⁺": "triplet", "Br⁻": "singlet"}, "in_ωB97M-V_eV": {"adiabatic ionisation energy": 11.71, "adiabatic electron affinity": 3.23}}], "thresholds": [{"bond dissociation energy at 0 K": "WBr → W + Br", "eV": {"ωB97M-V": 3.59, "PBE0-D3(BJ)": 3.58, "r²SCAN-D4": 3.64, "B2GP-PLYP-D3(BJ)": 3.75, "CCSD(T)": 3.53}, "agreement": "They agree on its sign, and span 0.22 eV (6% of ωB97M-V's).", "of_which_eV": {"zero-point": -0.02, "spin–orbit": -0.07}}, {"dissociative ionisation": "e⁻ + WBr → W⁺ + Br + 2 e⁻", "eV": {"ωB97M-V": 11.16, "PBE0-D3(BJ)": 11.4, "r²SCAN-D4": 11.56, "B2GP-PLYP-D3(BJ)": 11.28, "CCSD(T)": 11.17}, "agreement": "They agree on its sign, and span 0.40 eV (4% of ωB97M-V's).", "of_which_eV": {"zero-point": -0.02, "spin–orbit": -0.37}, "dissociation_energy_of_WBr⁺_into_these_in_ωB97M-V_eV": 3.35}, {"dissociative ionisation": "e⁻ + WBr → W + Br⁺ + 2 e⁻", "eV": {"ωB97M-V": 15.3, "PBE0-D3(BJ)": 15.33, "r²SCAN-D4": 15.45, "B2GP-PLYP-D3(BJ)": 15.42, "CCSD(T)": 15.2}, "agreement": "They agree on its sign, and span 0.25 eV (2% of ωB97M-V's).", "of_which_eV": {"zero-point": -0.02, "spin–orbit": -0.13}, "dissociation_energy_of_WBr⁺_into_these_in_ωB97M-V_eV": 7.49}, {"dissociative attachment": "e⁻ + WBr → W⁻ + Br", "eV": {"ωB97M-V": 2.52, "PBE0-D3(BJ)": 2.82, "r²SCAN-D4": 2.95, "B2GP-PLYP-D3(BJ)": 2.74, "CCSD(T)": 2.43}, "agreement": "They agree on its sign, and span 0.52 eV (21% of ωB97M-V's).", "of_which_eV": {"zero-point": -0.02, "spin–orbit": -0.09}, "dissociation_energy_of_WBr⁻_into_these_in_ωB97M-V_eV": 4.27}, {"dissociative attachment": "e⁻ + WBr → W + Br⁻", "eV": {"ωB97M-V": 0.35, "PBE0-D3(BJ)": 0.32, "r²SCAN-D4": 0.31, "B2GP-PLYP-D3(BJ)": 0.52, "CCSD(T)": 0.27}, "agreement": "They agree on its sign, and span 0.25 eV (71% of ωB97M-V's).", "of_which_eV": {"zero-point": -0.02, "spin–orbit": 0.08}, "dissociation_energy_of_WBr⁻_into_these_in_ωB97M-V_eV": 2.1}, {"ion pair": "e⁻ + WBr → W⁺ + Br⁻ + e⁻", "eV": {"ωB97M-V": 7.93, "PBE0-D3(BJ)": 8.13, "r²SCAN-D4": 8.23, "B2GP-PLYP-D3(BJ)": 8.04, "CCSD(T)": 7.91}, "agreement": "They agree on its sign, and span 0.32 eV (4% of ωB97M-V's).", "of_which_eV": {"zero-point": -0.02, "spin–orbit": -0.22}}]}], "notes": ["In ωB97M-V the lowest dissociative ionisation here is e⁻ + WBr → W⁺ + Br + 2 e⁻, at 11.16 eV. It's the lowest in the other methods too.", "In ωB97M-V the lowest dissociative attachment here is e⁻ + WBr → W + Br⁻, at 0.35 eV. It's the lowest in the other methods too."]}, "structures": [{"species": "WBr", "spin": "sextet", "⟨S²⟩_in_ωB97M-V": 8.76, "spins_relaxed": ["quartet", "sextet"], "in_ωB97X-D3(BJ)": {"parts": [{"part": "W", "count": 1, "Hirshfeld_charge_e": 0.21, "Hirshfeld_spin": 4.83}, {"part": "Br", "count": 1, "distances_Å": {"W–Br": 2.418}, "Hirshfeld_charge_e": -0.21, "Hirshfeld_spin": 0.17}], "zero_point_energy_eV": 0.017, "harmonic_wavenumbers_cm⁻¹": "268", "atoms_Å": "W 0.000 0.000 0.000; Br -2.388 -0.077 -0.371"}}, {"species": "WBr⁺", "spin": "quintet", "⟨S²⟩_in_ωB97M-V": 6.03, "spins_relaxed": ["singlet", "triplet", "quintet", "septet"], "starts_relaxed": {"by DFT": 10}, "in_ωB97X-D3(BJ)": {"parts": [{"part": "W", "count": 1, "Hirshfeld_charge_e": 0.85, "Hirshfeld_spin": 3.93}, {"part": "Br", "count": 1, "distances_Å": {"W–Br": 2.295}, "Hirshfeld_charge_e": 0.14, "Hirshfeld_spin": 0.07}], "zero_point_energy_eV": 0.021, "harmonic_wavenumbers_cm⁻¹": "332", "atoms_Å": "W 0.000 0.000 0.000; Br -2.277 -0.067 -0.279"}}, {"species": "WBr⁻", "spin": "quintet", "⟨S²⟩_in_ωB97M-V": 6.13, "spins_relaxed": ["singlet", "triplet", "quintet", "septet"], "electronic_energies_of_other_low_spins_over_this_one_eV": {"septet": {"ωB97M-V": 0.37, "PBE0-D3(BJ)": 0.0, "r²SCAN-D4": -0.07, "B2GP-PLYP-D3(BJ)": 0.29}}, "starts_relaxed": {"by DFT": 10}, "in_ωB97X-D3(BJ)": {"parts": [{"part": "W", "count": 1, "Hirshfeld_charge_e": -0.59, "Hirshfeld_spin": 3.89}, {"part": "Br", "count": 1, "distances_Å": {"W–Br": 2.515}, "Hirshfeld_charge_e": -0.41, "Hirshfeld_spin": 0.11}], "zero_point_energy_eV": 0.013, "harmonic_wavenumbers_cm⁻¹": "206", "atoms_Å": "W 0.000 0.000 0.000; Br -2.496 -0.073 -0.306"}}], "notes_on_the_results": {"doubts": ["The spin–orbit shift, which is only rough for a transition metal's ions, is 0.37 eV for e⁻ + WBr → W⁺ + Br + 2 e⁻ (and over 0.1 eV for the vertical ionisation energy, the adiabatic ionisation energy, the vertical electron affinity, the adiabatic electron affinity, the anion's vertical detachment energy and 2 more thresholds).", "The methods disagree on the spin of WBr⁻: the septet is lower in r²SCAN-D4, by up to 0.07 eV. The relaxed WBr⁻ is taken as the quintet in every method.", "The quintet of W lies too close to its septet to be sure of its spin."]}, "run_times": ["ωB97X-D3(BJ) relaxations of a neutral species, with its vibrations, and its single points in four functionals and with spin–orbit coupling, and its ions at that structure, its Hartree–Fock orbitals and its dipole in small fields, in PySCF, 3 runs (1 to 2 atoms): 18 to 433 s each on 4 vCPUs (AMD EPYC).", "CCSD(T) in a quadruple-zeta basis, in PySCF, 3 runs (2 atoms): 83 to 229 s each on 8 vCPUs (AMD EPYC).", "ωB97X-D3(BJ) relaxations of a cation, with its vibrations, and its single points in four functionals and with spin–orbit coupling, in PySCF, 3 runs (1 to 2 atoms): 17 to 293 s each on 4 vCPUs (AMD EPYC, Intel Xeon).", "ωB97X-D3(BJ) relaxations of an anion, with its vibrations, and its single points in four functionals and with spin–orbit coupling, in PySCF, 3 runs (1 to 2 atoms): 22 to 529 s each on 4 vCPUs (AMD EPYC, Intel Xeon).", "CCSD(T) in a quadruple-zeta basis, in PySCF, 6 runs (1 atoms): 13 to 64 s each on 4 vCPUs (AMD EPYC)."]}